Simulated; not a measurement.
{"defect": "interstitial O", "place": "0.7 Å into the amorphous SiO₂ from interface 1, the upper (001) face of Si under SiO₂", "stack": "Hf₀.₅Zr₀.₅O₂/SiO₂ on Si(001)", "series": ["interstitial O beside site 237 in a stack of HfO₂/SiO₂ on Si(001), and in stacks of the same bonding, by the high-κ layer's share of Zr"], "model": "The clean cell has 289 atoms and is 10.9 × 10.9 Å in the plane. It repeats 16 Å of Si, 6 Å of amorphous SiO₂, 10 Å of amorphous Hf₀.₅Zr₀.₅O₂ and 6 Å of amorphous SiO₂, with no vacuum. The cell is a periodic stack of 16 Å of Si(001), at its own r²SCAN lattice in the plane, and 10 Å of amorphous Hf₀.₅Zr₀.₅O₂, of about 7.5 g/cm³, with 6 Å of amorphous SiO₂ between them on each side. The channel's two faces have 24 Si–O and 4 Si–H bonds, and 2 Si–Si between their own atoms. The film has just enough oxygen to close every shell. The learned potentials NEP89 and PET-MAD melted the film and cooled it over about 160 ps, with restraints that kept the faces' chosen bonds, the layers and a small dipole, and kept it from crystallising. It was chosen from several such quenches for a clean gap and a weak field in the channel, in r²SCAN, as HfO₂/SiO₂ on Si(001), whose elements were then changed. r²SCAN made and undid 12 defects in it, to let it settle, and relaxed its atoms and its period. A real interface has many local structures, and this is only one model.", "method": "Plane-wave PAW DFT in our DFT code, with waves that fade out about a cutoff of 510 eV and end at 561, the one k-point (¼, ¼, ¼) and 0.01 eV of Gaussian smearing. The meta-GGA r²SCAN and the screened hybrid HSE06 each relaxed all the atoms, at a fixed lattice. The learned potential PET-MAD, which knows no charge, relaxed 76 starts near this site and proposed 28 forms. Rough neutral single points, and then the relaxed states' orbitals, suggested which charges could be stable with the Fermi level between about -1.6 and 2.7 eV on HSE06's scale below. No charge past ±4 was tried, nor past ±2 in a cell that differs from the clean one only by an O atom or an added H. r²SCAN relaxed the likeliest forms, and some that were built by rule, with the charge +1, 0, −1 or −2. In each charge that it held, it also relaxed any new form among the lowest two that another learned potential found from those forms and 32 or more distortions. That search had two rounds, whose starts and forms are counted together, repeats included. The second had more and other distortions, and handed up to twice as many forms to r²SCAN. Where the added atom had taken a like atom's site, the atoms were numbered anew so that the interstitial comes last, if that centred the model of the images better or let a lower form at the same place count. A state had counted only by a dangling bond that the defect had made further out, so its charge and those beside it then had two more rounds of the search from distortions. HSE06 relaxed the lowest of them and further starts, with the charge +2, +1, 0, −1 or −2. Each charge's lowest state was then solved again, in every functional, with a free spin and a search for lower electronic states. A charge counts only if it stays at the defect. Its periodic images are removed by this study's own solution of Komsa and Pasquarello's model, with a Gaussian charge and a fitted dipole between layers of calculated permittivity, lined up at the far atoms. As a check, HSE06 relaxed each state again in a cell of twice the area, without that search. A layer's band edges are calculated apart, in the same functional on a k-mesh, and lined up by the potential at its inner atoms. They are the bulk material's, and lack a thin layer's confinement, though a monolayer's are those of the lone sheet. A crystal's have r²SCAN's shift from spin–orbit coupling, which nothing else has, and a glass's lie in the tails of its bands. No energy has vibrations or temperature.", "known_errors": "Against 10 measured levels of dangling bonds at Si and SiC under SiO₂, HSE06 was 0.58 eV off on average (28% of the gap). That failed our check, as it did no better between like cases than predicting no change. On Si its +1/0 levels were on average 0.31 eV too low (28%), and its 0/−1 levels 0.13 eV too high (12%). On SiC those of a C adatom over a second-layer C, which may not be the measured centre, were 2.01 eV too high (62%). Against 46 measured levels of main-group defects in bulk crystals, placed in the middle of such stacks' channels, HSE06 gave a value for 43, and was 0.13 eV off on average (7% of the gap). That missed our marks, but beat predicting no change between like cases. Against 24 measured levels of transition metals placed likewise, HSE06 was 0.18 eV off on average (13% of the gap). That passed our check. Against 9 measured levels in insulators, which are less surely assigned, HSE06 gave a value for 7, and was 0.54 eV off on average (8% of the insulator's calculated gap), mostly too low. That missed our marks, but beat predicting no change between like cases. Against 36 measured valence offsets at insulators, HSE06 was 0.73 eV off on average (36% of their size), mostly too low. That missed our marks, but beat predicting no change between like cases. HSE06's isotropic hyperfine couplings were a median of 22% from 9 measured ones. That missed our marks, but beat predicting no change between like cases. This stack's HSE06 barrier for holes from Si into amorphous SiO₂, as a mean over its interfaces, is 0.60 eV (13%) under the median of 4 laboratories' measurements. This stack's HSE06 barrier for electrons from the valence edge of Si into amorphous SiO₂, as a mean over its interfaces, is 0.63 eV (15%) under the median of 2 laboratories' measurements. A 4×4 k-mesh moved r²SCAN's formation energies of seven defects by up to 0.03 eV (about 1%) in a stack on Si that is 12 Å wide, and a Si vacancy's by 0.18 eV (about 5%) in one of 11 Å. The search for forms had one round unless the method says two, and it can miss a lower one, above all in a glass. After one round, a harder search put some charge over 0.1 eV lower in r²SCAN in 18 of 70 random defects, by 0.55 eV on average (19% of those formation energies) and up to 1.3. After two, a third round did so in 8 of 50 others, by 0.47 eV on average (23% of those formation energies) and up to 1.0. A state with fewer than two unpaired electrons had our DFT code's light search for lower electronic states, and its standard one lowered none of 180 such states. In 139 defects, VASP's r²SCAN levels on the same structures differed by 0.02 eV on average (0.8% of the first layer's HSE06 gap).", "notes": ["In HSE06's charge +1, 0 and −1 the defect's rebonding has left Si84 short of a bond, about 5 Å away and 1.7 Å into the Si from interface 1, the upper (001) face of Si under SiO₂. In charge −1 an unpaired electron is centred there. In HSE06's charge +1 and 0 the defect's rebonding has left Si86 short of a bond, about 5 Å away and 1.9 Å into the Si from interface 1, the upper (001) face of Si under SiO₂. In charge +1 an unpaired electron is centred there. A carrier on such an atom counts as staying at the defect, but the place given and the model of the images don't follow it there. ", "A cell of twice the area moves HSE06's energy of charge +1 by +0.26 eV, 0 by +0.36 eV and −1 by +0.16 eV, so the values aren't converged to better than that.", "The defect may have further levels in its own layer's wider gap, since a charge whose orbital lies in the bands of Si can't be kept on it here.", "In charge −2 it lies 0.8 Å into the amorphous Hf₀.₅Zr₀.₅O₂ from interface 2, the first interface of SiO₂ with Hf₀.₅Zr₀.₅O₂.", "At a level outside the gap of Si, one of the two charges would in time give its carrier to those bands. It stays at the defect here, since this thin cell's gap is wider or its own atoms hold it."], "conventions": "Edges, levels and orbitals count from each functional's own valence edge of Si, where that layer comes nearest to the defect. A formation energy has the Fermi level there, and exchanges atoms with O₂ molecules. Atoms keep their numbers in the clean stack. The near atoms' places count from the defect's centre, with z across the layers. Each is at its periodic image nearest that, so a bond may cross the cell's edge. An IAO charge is an atom's charge in our DFT code's intrinsic atomic orbitals. A distortion includes any shift of whole layers against each other, which so small a cell can exaggerate.", "band_edges_eV": {"HSE06": {"Si": {"valence": 0.0, "conduction": 1.13}, "amorphous SiO₂": {"valence": -3.91, "conduction": 3.56}, "amorphous Hf₀.₅Zr₀.₅O₂": {"valence": -3.1, "conduction": 2.2}}, "HISS": {"Si": {"valence": 0.0, "conduction": 1.41}, "amorphous SiO₂": {"valence": -4.41, "conduction": 4.14}, "amorphous Hf₀.₅Zr₀.₅O₂": {"valence": -3.53, "conduction": 2.57}}, "TASK": {"Si": {"valence": 0.0, "conduction": 1.0}, "amorphous SiO₂": {"valence": -3.69, "conduction": 4.81}, "amorphous Hf₀.₅Zr₀.₅O₂": {"valence": -2.84, "conduction": 2.16}}, "r²SCAN": {"Si": {"valence": 0.0, "conduction": 0.76}, "amorphous SiO₂": {"valence": -3.32, "conduction": 3.04}, "amorphous Hf₀.₅Zr₀.₅O₂": {"valence": -2.63, "conduction": 1.59}}, "G₀W₀ from HSE06, in the bulk crystal, on HSE06's scale, with no like correction to the defect's levels": {"known_error": "G₀W₀'s edges aren't shown to be better than the hybrids'. It has no vertex terms or vibrations, its gap of Si is 1.41 eV, or 26% over the 1.12 measured at room temperature, and a start from r²SCAN made seven crystals' gaps 6 to 15% narrower.", "Si": {"valence": -0.55, "conduction": 0.86}}}, "lowest held charges as the Fermi level rises through the gap of Si": {"HSE06": ["−2"], "HISS": ["+1", "−2"], "TASK": ["−2"], "r²SCAN": ["−2"]}, "charge_transition_levels": [{"charges": "+1/0", "eV": {"HSE06": 0.05, "HISS": 0.25, "TASK": -0.16}, "against Si": {"in the gap": ["HSE06", "HISS"], "under the valence edge": ["TASK"]}, "in_HSE06": {"both_charges_can_be_the_lowest": false, "mass_weighted_distortion_angstrom_root_u": 2.6, "from the edges of Si, eV": {"over_valence": 0.05, "under_conduction": 1.08}, "from the edges of amorphous SiO₂, eV": {"over_valence": 3.96, "under_conduction": 3.51}, "from the edges of amorphous Hf₀.₅Zr₀.₅O₂, eV": {"over_valence": 3.15, "under_conduction": 2.16}, "at the fixed atoms of charge +1": {"vertical_level_eV": 0.24, "relaxation_energy_eV": 0.19}, "eV in a cell of twice the area": 0.14}}, {"charges": "+1/−2", "eV": {"HSE06": -0.1, "HISS": 0.03, "TASK": -0.29}, "against Si": {"under the valence edge": ["HSE06", "TASK"], "in the gap": ["HISS"]}, "in_HSE06": {"both_charges_can_be_the_lowest": true, "mass_weighted_distortion_angstrom_root_u": 24.5, "note": "The two charges differ in their bonds, so the distortion and any relaxation energy include that rebonding, which may have a barrier.", "from the edges of Si, eV": {"over_valence": -0.1, "under_conduction": 1.22}, "from the edges of amorphous SiO₂, eV": {"over_valence": 3.82, "under_conduction": 3.65}, "from the edges of amorphous Hf₀.₅Zr₀.₅O₂, eV": {"over_valence": 3.01, "under_conduction": 2.3}, "eV in a cell of twice the area": -0.17}}, {"charges": "0/−1", "eV": {"HSE06": 0.75, "HISS": 0.89, "TASK": 0.64, "r²SCAN": 0.59}, "against Si": {"in the gap": ["HSE06", "HISS", "TASK", "r²SCAN"]}, "in_HSE06": {"both_charges_can_be_the_lowest": false, "mass_weighted_distortion_angstrom_root_u": 1.9, "from the edges of Si, eV": {"over_valence": 0.75, "under_conduction": 0.38}, "from the edges of amorphous SiO₂, eV": {"over_valence": 4.66, "under_conduction": 2.81}, "from the edges of amorphous Hf₀.₅Zr₀.₅O₂, eV": {"over_valence": 3.85, "under_conduction": 1.46}, "at the fixed atoms of charge −1": {"vertical_level_eV": 0.57, "relaxation_energy_eV": 0.17}, "eV in a cell of twice the area": 0.55}}, {"charges": "−1/−2", "eV": {"HSE06": -1.08, "HISS": -1.06, "TASK": -1.36, "r²SCAN": -1.3}, "against Si": {"under the valence edge": ["HSE06", "HISS", "TASK", "r²SCAN"]}, "in_HSE06": {"both_charges_can_be_the_lowest": false, "mass_weighted_distortion_angstrom_root_u": 23.6, "note": "The two charges differ in their bonds, so the distortion and any relaxation energy include that rebonding, which may have a barrier.", "from the edges of Si, eV": {"over_valence": -1.08, "under_conduction": 2.21}, "from the edges of amorphous SiO₂, eV": {"over_valence": 2.83, "under_conduction": 4.64}, "from the edges of amorphous Hf₀.₅Zr₀.₅O₂, eV": {"over_valence": 2.02, "under_conduction": 3.29}, "eV in a cell of twice the area": -1.2}}], "U = E(q+1) + E(q−1) − 2E(q), in eV, by q": {"0": {"HSE06": 0.7, "HISS": 0.64, "TASK": 0.79}, "−1": {"HSE06": -1.83, "HISS": -1.95, "TASK": -2.0, "r²SCAN": -1.89}}, "charge_states": [{"charge": "+1", "formation_energy_eV": {"HSE06": -1.23, "HISS": -1.42}, "in_HSE06": {"net_spin_moment_mu_B": 1, "atoms": [{"atom": "O290", "bonds_angstrom": {"Si95": 1.638, "Si94": 1.659}, "bond_angles_degrees": [111.3], "iao_charge": -0.92}, {"atom": "Si86", "bonds_angstrom": {"Si78": 2.323, "Si89": 2.355, "Si73": 2.356}, "bond_angles_degrees": [105.5, 111.7, 119.8], "iao_charge": 0.0, "iao_charge_in_the_clean_stack": -0.15}, {"atom": "Si84", "bonds_angstrom": {"Si79": 2.345, "Si76": 2.362, "Si92": 2.366}, "bond_angles_degrees": [101.4, 110.2, 131.7], "iao_charge": 0.06, "iao_charge_in_the_clean_stack": -0.12}, {"atom": "Si95", "bonds_angstrom": {"O106": 1.615, "O99": 1.623, "O290": 1.638, "Si85": 2.392}, "bond_angles_degrees": [88.1, 104.0, 108.2, 109.7, 116.3, 126.0], "iao_charge": 1.43, "iao_charge_in_the_clean_stack": 1.08}, {"atom": "Si94", "bonds_angstrom": {"O97": 1.625, "O105": 1.626, "O290": 1.659, "Si85": 2.367}, "bond_angles_degrees": [88.5, 102.5, 105.7, 112.1, 117.7, 123.6], "iao_charge": 1.38, "iao_charge_in_the_clean_stack": 1.07}], "new_bonds_angstrom": {"Si94–O290": 1.66, "Si95–O290": 1.64}, "broken_bonds_angstrom": {"Si84–Si95": 3.47, "Si86–Si94": 3.23}, "largest_move_of_a_host_atom_angstrom": {"within 5 Å": 0.83, "beyond": 0.33}, "hirshfeld_spins": {"Si86": 0.33, "Si84": 0.25}, "hyperfine_couplings_MHz": [{"atom": "Si86", "isotope": "Si-29", "isotropic": -150.1, "principal_values": [-241.9, -106.3, -102.2]}, {"atom": "Si84", "isotope": "Si-29", "isotropic": -80.6, "principal_values": [-148.0, -48.0, -45.8]}, {"atom": "Si72", "isotope": "Si-29", "isotropic": -21.4, "principal_values": [-28.4, -18.2, -17.7]}, {"atom": "Si94", "isotope": "Si-29", "isotropic": 15.1, "principal_values": [12.9, 14.9, 17.4]}], "localised_orbitals": [{"eV": 0.21, "spin": "down", "filling": 0.0, "share_on_the_near_atoms": 0.7, "largest_shares": {"Si84": 0.22, "Si86": 0.2}}, {"eV": 0.42, "spin": "up", "filling": 0.0, "share_on_the_near_atoms": 0.66, "largest_shares": {"Si84": 0.22, "Si86": 0.15, "Si83": 0.07, "Si92": 0.05}}], "included_correction_for_periodic_images_eV": -0.13, "near_atoms_angstrom": {"O290": [-0.01, 0.13, 0.07], "Si94": [0.58, -1.18, -0.76], "Si95": [-1.39, 0.69, -0.61], "O97": [2.17, -0.89, -0.81], "O105": [0.22, -2.48, 0.16], "O99": [-1.14, 2.28, -0.76], "O106": [-2.62, 0.48, 0.42], "Si85": [-0.91, -0.65, -2.52], "Si251": [-0.06, -2.14, 1.75], "O220": [-1.54, -1.46, 1.82], "O237": [1.3, -1.34, 2.2], "O129": [2.17, 1.1, 1.67], "Si160": [-2.6, -0.24, 1.88], "Si96": [0.29, 3.12, -0.88], "Si91": [3.11, 0.4, -1.3], "O107": [0.94, 3.22, 0.62], "Si217": [2.58, -0.32, 2.35], "Si86": [1.95, -3.53, -2.52], "Si84": [-3.82, 2.31, -2.49], "Si73": [3.16, -2.08, -3.93], "Si79": [-2.2, 3.45, -3.75], "Si89": [3.56, -4.6, -1.18], "Si78": [0.4, -4.79, -3.71], "Si92": [-4.62, 4.05, -1.09], "Si76": [-4.94, 0.73, -3.83]}}, "change of HSE06's formation energy in a cell of twice the area, eV": 0.26}, {"charge": "0", "formation_energy_eV": {"HSE06": -1.18, "HISS": -1.16, "r²SCAN": -1.63}, "in_HSE06": {"net_spin_moment_mu_B": 0, "atoms": [{"atom": "O290", "bonds_angstrom": {"Si95": 1.634, "Si94": 1.7}, "bond_angles_degrees": [115.8], "iao_charge": -0.93}, {"atom": "Si84", "bonds_angstrom": {"Si79": 2.349, "Si76": 2.364, "Si92": 2.39}, "bond_angles_degrees": [98.9, 108.6, 126.4], "iao_charge": -0.03, "iao_charge_in_the_clean_stack": -0.12}, {"atom": "Si95", "bonds_angstrom": {"O106": 1.624, "O99": 1.626, "O290": 1.634, "Si85": 2.372}, "bond_angles_degrees": [87.1, 105.0, 106.5, 109.4, 117.7, 126.7], "iao_charge": 1.41, "iao_charge_in_the_clean_stack": 1.08}, {"atom": "Si86", "bonds_angstrom": {"Si78": 2.347, "Si73": 2.374, "Si89": 2.392}, "bond_angles_degrees": [100.0, 106.2, 112.1], "iao_charge": -0.12, "iao_charge_in_the_clean_stack": -0.15}, {"atom": "Si94", "bonds_angstrom": {"O105": 1.64, "O97": 1.646, "O290": 1.7, "Si85": 2.437}, "bond_angles_degrees": [83.6, 95.9, 99.4, 113.9, 118.9, 126.6], "iao_charge": 1.31, "iao_charge_in_the_clean_stack": 1.07}], "new_bonds_angstrom": {"Si94–O290": 1.7, "Si95–O290": 1.63}, "broken_bonds_angstrom": {"Si84–Si95": 3.35, "Si86–Si94": 2.78}, "largest_move_of_a_host_atom_angstrom": {"within 5 Å": 0.85, "beyond": 0.15}, "hirshfeld_spins": {"Si84": -0.17, "Si86": 0.11, "Si85": 0.03, "Si94": 0.03}, "included_correction_for_periodic_images_eV": 0.0, "near_atoms_angstrom": {"O290": [0.0, 0.0, 0.0], "Si95": [-1.36, 0.64, -0.64], "Si94": [0.66, -1.33, -0.84], "O97": [2.23, -0.85, -0.71], "O105": [0.24, -2.53, 0.2], "O99": [-1.07, 2.24, -0.73], "O106": [-2.59, 0.45, 0.41], "Si251": [-0.04, -2.12, 1.75], "Si85": [-0.92, -0.67, -2.57], "O220": [-1.53, -1.46, 1.87], "O237": [1.31, -1.32, 2.22], "O129": [2.18, 1.13, 1.67], "Si160": [-2.58, -0.24, 1.87], "Si96": [0.3, 3.11, -0.9], "Si91": [3.13, 0.41, -1.29], "O107": [0.96, 3.26, 0.61], "Si217": [2.59, -0.3, 2.33], "Si86": [1.79, -3.35, -2.37], "Si84": [-3.73, 2.21, -2.42], "Si73": [3.13, -2.11, -3.9], "Si79": [-2.21, 3.42, -3.74], "Si89": [3.49, -4.55, -1.2], "Si78": [0.44, -4.76, -3.67], "Si92": [-4.63, 4.01, -1.14], "Si76": [-4.93, 0.74, -3.83]}}, "change of HSE06's formation energy in a cell of twice the area, eV": 0.36, "higher_forms_without_the_electronic_search": {"r²SCAN": [{"eV_higher": 1.05, "net_spin_moment_mu_B": 0, "new_bonds_angstrom": {"Si94–O290": 1.61, "Si251–O290": 1.86}, "broken_bonds_angstrom": {"Si86–Si94": 3.33}}, {"eV_higher": 2.61, "net_spin_moment_mu_B": 0, "new_bonds_angstrom": {"Si119–O290": 1.65, "O272–O290": 1.47}, "broken_bonds_angstrom": {"Si119–O272": 2.52}}, {"eV_higher": 2.71, "net_spin_moment_mu_B": 0, "new_bonds_angstrom": {"Si217–O290": 1.67, "O237–O290": 1.48}, "broken_bonds_angstrom": {"Si217–O237": 2.51}}, {"eV_higher": 3.07, "net_spin_moment_mu_B": 0, "new_bonds_angstrom": {"O190–Zr230": 2.77, "O237–O290": 1.46, "Si251–O290": 1.67}, "broken_bonds_angstrom": {"O237–Si251": 2.44}}, {"eV_higher": 3.69, "net_spin_moment_mu_B": 0, "new_bonds_angstrom": {"O156–O290": 1.49, "Si189–O290": 1.64}}]}}, {"charge": "−1", "formation_energy_eV": {"HSE06": -0.43, "HISS": -0.27, "r²SCAN": -1.05}, "in_HSE06": {"net_spin_moment_mu_B": 1, "atoms": [{"atom": "O290", "bonds_angstrom": {"Si95": 1.631, "Si94": 1.756}, "bond_angles_degrees": [116.3], "iao_charge": -0.94}, {"atom": "Si84", "bonds_angstrom": {"Si79": 2.36, "Si76": 2.369, "Si92": 2.39}, "bond_angles_degrees": [96.6, 106.1, 122.5], "iao_charge": -0.1, "iao_charge_in_the_clean_stack": -0.12}, {"atom": "Si95", "bonds_angstrom": {"O99": 1.63, "O290": 1.631, "O106": 1.634, "Si85": 2.336}, "bond_angles_degrees": [86.4, 104.8, 106.5, 108.7, 119.1, 127.3], "iao_charge": 1.39, "iao_charge_in_the_clean_stack": 1.08}], "new_bonds_angstrom": {"Si94–O290": 1.76, "Si95–O290": 1.63}, "broken_bonds_angstrom": {"Si84–Si95": 3.28}, "largest_move_of_a_host_atom_angstrom": {"within 5 Å": 0.89, "beyond": 0.19}, "hirshfeld_spins": {"Si84": 0.42}, "hyperfine_couplings_MHz": [{"atom": "Si84", "isotope": "Si-29", "isotropic": -267.3, "principal_values": [-379.3, -212.9, -209.8]}, {"atom": "Si86", "isotope": "Si-29", "isotropic": -29.3, "principal_values": [-50.0, -19.1, -18.8]}, {"atom": "Si95", "isotope": "Si-29", "isotropic": -22.3, "principal_values": [-27.9, -19.8, -19.2]}, {"atom": "Si76", "isotope": "Si-29", "isotropic": -12.1, "principal_values": [-17.9, -10.2, -8.2]}], "localised_orbitals": [{"eV": 0.69, "spin": "up", "filling": 1.0, "share_on_the_near_atoms": 0.49, "largest_shares": {"Si84": 0.19, "Si86": 0.13, "Si85": 0.08, "Si94": 0.06}}], "included_correction_for_periodic_images_eV": -0.03, "near_atoms_angstrom": {"O290": [-0.01, -0.1, 0.0], "Si95": [-1.33, 0.61, -0.64], "Si94": [0.69, -1.43, -0.91], "O97": [2.23, -0.84, -0.68], "O99": [-1.03, 2.21, -0.68], "O105": [0.25, -2.58, 0.2], "O106": [-2.58, 0.44, 0.4], "Si251": [-0.04, -2.11, 1.72], "Si85": [-0.9, -0.68, -2.55], "O220": [-1.54, -1.48, 1.89], "O237": [1.31, -1.31, 2.22], "O129": [2.18, 1.14, 1.66], "Si160": [-2.58, -0.25, 1.86], "Si96": [0.31, 3.11, -0.9], "Si91": [3.13, 0.4, -1.3], "Si217": [2.59, -0.29, 2.29], "O107": [0.98, 3.28, 0.61], "Si84": [-3.68, 2.13, -2.35], "Si79": [-2.22, 3.39, -3.72], "Si92": [-4.64, 3.99, -1.19], "Si76": [-4.93, 0.76, -3.82]}}, "change of HSE06's formation energy in a cell of twice the area, eV": 0.16, "higher_forms_without_the_electronic_search": {"r²SCAN": [{"eV_higher": 0.7, "net_spin_moment_mu_B": 1, "new_bonds_angstrom": {"Si94–O290": 1.62, "Si251–O290": 1.82}, "broken_bonds_angstrom": {"Si86–Si94": 3.18}}]}}, {"charge": "−2", "formation_energy_eV": {"HSE06": -1.51, "HISS": -1.33, "r²SCAN": -2.35}, "in_HSE06": {"net_spin_moment_mu_B": 0, "atoms": [{"atom": "O290", "bonds_angstrom": {"Hf182": 1.937, "Hf140": 1.975}, "bond_angles_degrees": [113.4], "iao_charge": -0.73}], "new_bonds_angstrom": {"Hf140–O290": 1.98, "Hf182–O290": 1.94, "O190–Zr230": 2.45, "Hf239–O286": 2.15, "Zr245–O249": 2.6}, "largest_move_of_a_host_atom_angstrom": {"within 5 Å": 0.7, "beyond": 0.48}, "localised_orbitals": [{"eV": -2.47, "spin": "both", "filling": 1.0, "share_on_the_near_atoms": 0.71, "largest_shares": {"O290": 0.35, "O125": 0.14, "O252": 0.07, "O273": 0.06}}], "included_correction_for_periodic_images_eV": -0.4, "near_atoms_angstrom": {"O99": [-0.78, 1.94, -0.63], "O220": [-1.35, -1.16, 1.41], "O97": [2.02, -0.79, -0.76], "Si94": [0.87, -1.89, -1.19], "Si95": [-2.01, 0.95, -1.02], "Si85": [-0.84, -0.7, -2.33], "Si251": [-0.04, -2.09, 1.62], "O105": [0.3, -2.65, 0.12], "O129": [2.24, 0.99, 1.41], "O237": [1.34, -1.37, 2.09], "O106": [-2.77, 0.66, 0.38], "Si160": [-2.54, -0.13, 1.78], "Si96": [0.43, 2.99, -0.92], "Si91": [3.11, 0.32, -1.32], "O107": [1.14, 3.23, 0.53], "Si217": [2.63, -0.36, 2.25], "Hf140": [-1.77, 4.29, 5.32], "Hf182": [-1.3, -3.91, 7.12], "O290": [-0.56, 5.3, 6.51]}}, "change of HSE06's formation energy in a cell of twice the area, eV": 0.04, "higher_forms_without_the_electronic_search": {"r²SCAN": [{"eV_higher": 1.89, "net_spin_moment_mu_B": 0, "new_bonds_angstrom": {"Si138–O290": 1.62, "Hf140–O164": 1.95, "O190–Zr230": 2.47, "Si251–O290": 1.7}, "broken_bonds_angstrom": {"Si138–O164": 3.2, "O139–Hf140": 2.99}}, {"eV_higher": 2.03, "net_spin_moment_mu_B": 0, "new_bonds_angstrom": {"O121–Hf239": 2.3, "Si189–O290": 1.73, "O190–Zr230": 2.59, "Si217–O290": 1.87, "Zr245–O249": 2.56, "Zr260–O290": 2.19}, "broken_bonds_angstrom": {"O132–Hf285": 2.98, "Hf239–O273": 2.98, "Hf239–O286": 3.42}}, {"eV_higher": 2.78, "net_spin_moment_mu_B": 0, "new_bonds_angstrom": {"Si94–O290": 1.7, "O190–Zr230": 2.75, "Si251–O290": 1.74}}]}}], "to_add_to_HSE06's_formation_energies_eV": {"with O from amorphous SiO₂ that is in equilibrium with the element Si": 4.29}, "charges_tried_and_not_held": {"HSE06": {"+2": "a hole lay in the stack's own filled states, wholly or in part"}, "r²SCAN": {"+1": "a hole lay in the stack's own filled states, wholly or in part"}}, "agreement_of_the_functionals": {"formation_energies_of_one_sign": "4 of 4"}, "levels_in_a_second_code_eV": {"about": "Single points in VASP 6.6.1, at 600 eV in r²SCAN and 450 eV in HSE06, on the same structures, in the lowest of the spins tried and with no test of where the charge lies, with the same correction, and lined up with our DFT code's band edges by the middle of the clean cell's gap.", "r²SCAN": {"0/−1": 0.59, "0/−2": -0.37, "−1/−2": -1.33}}, "run_times": ["r²SCAN relaxation in our DFT code, 19 runs (289 to 290 atoms): 153 to 952 s each on 16 vCPUs (AMD EPYC, Intel Xeon, Intel Xeon 6975P-C).", "search of the defect's forms with the learned potential PET-MAD, 2 runs (290 atoms): 599 to 824 s each on 16 vCPUs (AMD EPYC, Intel Xeon).", "r²SCAN single point with a search for lower states in our DFT code, 6 runs (289 to 290 atoms): 189 to 466 s each on 32 vCPUs (AMD EPYC).", "r²SCAN rough single points on the proposed forms in our DFT code, 8 runs (290 atoms): 111 to 282 s each on 16 vCPUs (AMD EPYC, Intel Xeon).", "r²SCAN relaxation in our DFT code, 4 runs (289 to 290 atoms): 22 to 29 s each on one H100.", "relaxations with a learned potential, and not DFT, 12 runs (290 atoms): 8 to 20 s each on one shared H100.", "HSE06 relaxation in our DFT code, 6 runs (289 to 290 atoms): 484 to 1,773 s each on 32 vCPUs (AMD EPYC, Intel Xeon).", "HSE06 single point with a search for lower states in our DFT code, 6 runs (289 to 290 atoms): 1,049 to 6,951 s each on 32 vCPUs (AMD EPYC, Intel Xeon).", "r²SCAN single point with a search for lower states in our DFT code, 3 runs (290 atoms): 21 to 42 s each on one H100.", "HSE06 single point with a search for lower states in our DFT code, 6 runs (290 atoms): 60 to 291 s each on one H100.", "HISS single point with a search for lower states in our DFT code, 4 runs (290 atoms): 81 to 133 s each on one H100.", "HISS single point with a search for lower states in our DFT code (289 atoms): 1,552 s on 32 vCPUs (AMD EPYC).", "TASK single point with a search for lower states in our DFT code, 4 runs (290 atoms): 21 to 35 s each on one H100.", "TASK single point with a search for lower states in our DFT code (289 atoms): 173 s on 32 vCPUs (AMD EPYC).", "HSE06 relaxation in our DFT code (578 atoms): 70 s on one H200.", "HSE06 relaxation in our DFT code, 4 runs (579 atoms): 87 to 136 s each on one H100."]}